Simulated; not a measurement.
{"material": "amorphous SiO₂/largely crystalline HfO₂ with an oxide layer of 50% Gd and 50% Sm", "family": "dipole layers between amorphous silica and largely crystalline hafnia", "design": {"dopant": "Sm", "codopant": "Gd", "share": 50}, "added_cations_1e14_per_cm2": {"Gd": 3.63, "Sm": 3.63}, "method": "Learned potentials made this structure. NEP89 quenched the two films, and PET-MAD relaxed them, and then, with every mass set to 25 u, melted the middle of the stack at 5000 K, held it at 3200 K for 4.5 ps, cooled it to 1400 K in 9 ps and then to 100 K, and relaxed it. r²SCAN in VASP at 420 eV (PAW, Γ point, dipole correction) then relaxed it for up to 12 steps, towards 0.12 eV/Å. Atoms tagged 0 stayed where the potentials put them, and those tagged 2 moved as one body. A threshold shift is the vacuum step of a blank, which is the same stack with a layer of HfO₂, less this stack's. The learned potential is poor for open 4f shells, so it melted Y in place of Gd, and only the DFT relaxation tells the two apart. There Gd is trivalent, with its 4f electrons held in the core, so their levels are left out of the gap. The learned potential is poor for open 4f shells, so it melted Y in place of Sm, and only the DFT relaxation tells the two apart. There Sm is trivalent, with its 4f electrons held in the core, so their levels are left out of the gap. Our DFT code has no PAW file of Eu, Gd or Yb with 4f in the core, so VASP calculated these cells. The undoped ones are our DFT code's.", "check_against_measurements": {"summary": "This method missed its check against measured shifts twice. At first, against the stack with no layer, only three of La, Al, Y, Mg and Sc had the right sign, where four were asked. The blank was brought in after that, and Ti, Ta, Sr and three lanthanides were tried, the last with Y standing in for them in the melt. Differences between layers were then 0.32 V off (root mean square), where 0.25 was allowed and predicting no change gives 0.44. Against the blank, ten of the 11 shifts were too negative, and two of the three measured as positive weren't reproduced. The most negative shift was about twice the largest reported for it, and for the four new elements with negative measured shifts, differences were no better than predicting none. So the check supports a large change's direction, and not its size. Most measured doses are unknown, and two values are inferred from abstracts. The other elements, and the gap, thickness and energy, are unchecked.", "properties": {"threshold shift": {"bar": "missed, with differences between layers 0.32 V off, where 0.25 was allowed and predicting no change gives 0.44, and two of three measured positive shifts not reproduced", "least_change_taken_as_resolved": "0.75 V"}}}, "limits": "There is no silicon channel, gate metal or fixed charge, and the layer was put at the interface by hand. The potentials have no explicit long-range electrostatics. PET-MAD's energies favour large dipoles more than r²SCAN's do, so it probably exaggerates differences between layers. The slab's free faces can set its gap. The melt's height is fixed by an assumed volume for each oxide, which the added thickness mostly repeats.", "caution": "Some of these results are doubtful; see the notes after them.", "zero_of_the_shifts": "The blank only adds HfO₂ to HfO₂, which should shift nothing, yet its vacuum step lies 0.26 ± 0.05 V from that of the stack with no layer, for an unknown cause. So the zero of these shifts is unsure by about that much, and those from the blank were mostly more negative than the measured ones.", "cells": 127, "threshold_shift_V": {"mean": -0.564, "standard_error": 0.083}, "added_thickness_angstrom": {"mean": 2.716, "standard_error": 0.023}, "slab_gap_r2SCAN_plus_HSE06_opening_eV": {"mean": 4.927, "standard_error": 0.062}, "energy_per_cation_from_crystalline_oxide_eV": {"mean": -0.13, "standard_error": 0.036}, "single_cells_shifts_V": [0.28, -0.13, 0.42, -1.48, -0.34, 0.56, -0.33, -0.74, -1.12, -0.86, -1.7, -0.65, -0.38, -2.91, -0.53, 1.41, -2.66, -0.14, 0.38, 0.11, -1.72, -1.09, -1.28, -0.47, 0.47, 0.75, -1.21, -1.57, 0.6, 0.76, 0.17, -0.52, -1.64, 0.15, -0.55, -1.5, 0.17, -1.03, 0.05, -1.08, -0.33, 0.85, -0.89, -1.25, -1.72, -0.35, -0.22, -0.68, 0.08, 0.16, -1.29, -0.44, -0.97, 0.05, -1.26, -0.06, -1.39, -0.9, -0.28, 0.09, 0.26, 1.14, -0.54, -0.79, -0.26, -2.48, 1.49, 0.52, -1.2, -1.55, -2.03, 0.28, 1.22, 0.36, -1.69, -0.81, 0.34, -0.81, -0.4, 1.0, -1.42, 0.18, -1.42, -2.06, -0.81, -0.82, 0.42, 0.81, -1.83, 0.82, -1.54, -0.44, -0.09, -0.26, -0.17, -0.19, -3.15, -0.65, -2.41, -1.41, -2.1, 0.07, 0.31, -0.85, -0.56, -1.04, -1.1, -1.84, -0.23, -0.86, -0.22, -0.53, -1.28, -0.57, -0.44, -1.6, -0.85, -0.84, -0.48, -0.92, 1.17, 1.04, -2.51, -0.37, -0.71, 0.48, -0.24], "report": "Means over 127 cells, each ± its standard error. Learned potentials melted, quenched and relaxed them, and r²SCAN relaxed their middles further.\nLeft out: 1 because an atom of the melt reached an outer face.\nThreshold shift from the blank: −0.56 ± 0.08 V. Single cells scatter by 0.94 V, with quartiles of −1.20, −0.53 and +0.10 V.\nThat is a dipole of −0.21 ± 0.03 D for each added cation, counted positive where the hafnia's side is positive.\nFrom the stack with no layer, the shift would be −0.30 ± 0.08 V. The check against measurements didn't settle which zero is better.\nFormal ionic charges on the same atoms, with no electronic screening, would give −0.50 ± 0.31 V from the blank.\nMeasured with Gd alone, in other stacks: about −0.35 V from a cap of unknown dose, though +0.11 V without the gate's silicon overlayer (Caraveo-Frescas et al., Applied Physics Letters, 2012).\nNo measured shift was compared for Sm.\nGd: effective coordination number 5.2, with Gd–O bonds of 2.29 Å. Of its oxygens, 47% also bind Si and 54% Hf. Its depths have a standard deviation of 2.0 Å.\nSm: effective coordination number 5.4, with Sm–O bonds of 2.33 Å. Of its oxygens, 43% also bind Si and 58% Hf. Its depths have a standard deviation of 2.0 Å.\nAgainst the stack with no layer, Si–O–Si bridges change by −2.6 ± 0.2 a cell, and oxygens on just one Si by +5.3 ± 0.4. Against the blank, whose HfO₂ itself opens about two bridges, they change by −0.6 ± 0.2 and +1.3 ± 0.4.\nThickness added to the stack with no layer: +2.72 ± 0.02 Å. The melt was held 2.81 Å taller, by an assumed 38.7 Å³ for each added cation with its oxygen, so this thickness mostly repeats an input.\nGap of the whole slab: 4.93 ± 0.06 eV, against 5.09 in the blank. It is r²SCAN's mean of 3.89 eV, plus the 1.03 eV that HSE06 adds in 4 of the cells.\nIn r²SCAN the highest filled state lies 93% on O, with 27% in the two unmelted outer layers. In r²SCAN the lowest empty state lies 54% on Hf, 25% on O, 8% on Si, 7% on Gd, 5% on Sm, with 54% in the two unmelted outer layers. A state's shares are of its weight inside VASP's PAW spheres, and another division would give other shares.\nEnergy to take in a cation from Gd₂O₃ (space group 206, relaxed in r²SCAN in VASP) and Sm₂O₃ (space group 206, relaxed in r²SCAN in VASP): −0.13 ± 0.04 eV. It includes what the fast quench leaves in the glass.\nThe learned potential is poor for open 4f shells, so it melted Y in place of Gd, and only the DFT relaxation tells the two apart. There Gd is trivalent, with its 4f electrons held in the core, so their levels are left out of the gap.\nThe learned potential is poor for open 4f shells, so it melted Y in place of Sm, and only the DFT relaxation tells the two apart. The undoped ones are our DFT code's.\nr²SCAN's root mean square force on the melted atoms was 0.48 eV/Å before it relaxed them. The largest force left in a cell has a median of 0.21 eV/Å, and is at most 2.46.", "notes_on_the_results": {"known_limit": "Where our DFT code holds a lanthanide's 4f shell in the core, it uses pslibrary's PAW files with an added f projector. That projector was set by agreement with VASP, so a repeat in VASP isn't wholly independent. "}, "run_times": ["melt and quench of 2 cells with the learned potential PET-MAD, 64 runs (164 atoms): 3,923 to 6,856 s each on 4 vCPUs (AMD EPYC).", "r²SCAN relaxation in VASP, 127 runs (164 atoms): 1,276 to 7,498 s each on 16 vCPUs (AMD EPYC, Intel Xeon).", "HSE06 single point in VASP, 4 runs (164 atoms): 1,474 to 2,266 s each on 16 vCPUs (AMD EPYC)."]}